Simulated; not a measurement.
{"formula": "MgO", "space_group": "Fm-3m", "property": "an insulator's optical gap, which is its quasiparticle gap less the exciton's binding", "method": {"name": "G₀W₀ with the Bethe–Salpeter equation, starting from the crystal as relaxed in r²SCAN", "program": "dft", "as_run": ["Optical gap by G₀W₀ and the Bethe–Salpeter equation, in the DFT code, from r²SCAN's states on its structure from r²SCAN. Spin–orbit coupling, phonons and the ions' screening are left out."], "by_quantity": ["optical gap: G₀W₀ and the Bethe–Salpeter equation, for the lowest exciton, which may be dark or indirect"], "in_general": "The lowest singlet exciton's binding energy is taken off G₀W₀'s gap from r²SCAN, which copper can make 1 eV too low. Spin–orbit coupling, phonons and the ions' screening are left out. The result missed 45 measured optical gaps above 3 eV by 0.4 eV on average, against HSE06's 0.8. It was 0.3 eV too high in d⁰ and f⁰ oxides under 5 eV, probably partly because our basis is incomplete, and averaged 0.3 too low above 5 eV. The DFT code calculates the quasiparticle levels and solves the equation. Our own scripts extrapolate both in k-points and basis, subtract the binding from the gap, and use the Wannier–Mott formula for an exciton that is too wide.", "caveats": ["No parameter was fitted to measurement, but r²SCAN is G₀W₀'s usual start here because it came nearest to measured gaps in tests, which may have included this crystal."]}, "notes": ["Optical gap by G₀W₀ and the Bethe–Salpeter equation, in the DFT code, from r²SCAN's states on its structure from r²SCAN. Spin–orbit coupling, phonons and the ions' screening are left out."], "structure": {"cell": {"a": 4.204}, "sites": [["Mg", "4a", 0, 0, 0], ["O", "4b", 0.5, 0.5, 0.5]], "relaxed_in": "r²SCAN", "starting_structure": "a measured one from the Crystallography Open Database"}, "values": {"optical_gap_by_G₀W₀_and_the_Bethe–Salpeter_equation_in_eV": 7.66, "energy_of_the_lowest_direct_exciton_by_G₀W₀_and_the_Bethe–Salpeter_equation_in_eV": 7.66, "excess_of_the_least_direct_gap_over_the_band_gap_by_G₀W₀_before_the_exciton_in_eV": 0, "binding_energy_of_the_exciton_that_the_optical_gap_counts_in_eV": 0.46, "band_gap_by_G₀W₀_before_the_exciton_in_eV": 8.12, "is_found_to_have_a_dark_or_weak_lowest_exciton_with_no_bright_line_within_0.4_eV_(counted_as_no_if_its_brightness_isn't_calculated)": false}, "notes_on_the_results": {"notes": ["Band gap by G₀W₀: 8.12 eV, direct, at Γ.", "On r²SCAN's bands, all moved by one shift, the equation binds the lowest singlet exciton by 0.51 eV below the least direct gap, with an electronic permittivity of 2.75 in the random-phase approximation, after numerical corrections to the 0.56 and 0.53 eV that meshes of 1728 and 4096 k-points give. On G₀W₀'s own levels, by a run on a coarse mesh, that becomes 0.46 eV.", "The lowest singlet (3 states alike) is bright.", "Optical gap: 7.66 eV, with a numerical error of about 0.06 eV."], "on_the_method": {"uncertainty_of_the_calculation": {"optical gap": "0.06 eV"}}}, "run_times": {"this_calculation": ["G₀W₀@r²SCAN quasiparticle energies with their ground state, 6 runs (2 atoms): from 3 s (5×5×5 k-mesh, 50 bands, 100 eV screening cutoff) to 25 s (3×3×3 k-mesh, 628 bands, 600 eV screening cutoff) on 4 vCPUs (Intel Xeon), summing to 53 s.", "r²SCAN single point with band energies, 3 runs (2 atoms): from 1 s (8×8×8 k-mesh, bands at 31 k-points) to 1 s (2,000 k-points, bands at 35 k-points) on 4 vCPUs (Intel Xeon), summing to 3 s.", "r²SCAN DFPT permittivity and Born charges with their ground state (2 atoms, 9×9×9 k-mesh): 2 s on 4 vCPUs (Intel Xeon).", "BSE@r²SCAN singlet and triplet excitons with their ground state and RPA screening, 5 runs (2 atoms): from 2 s (7×7×7 k-mesh, 3 valence and 1 conduction band, 16 empty bands in the screening, 50 eV screening cutoff) to 5.8 min (16×16×16 k-mesh, 3 valence and 1 conduction band, 16 empty bands in the screening, 50 eV screening cutoff) on 16 vCPUs, summing to 6.3 min.", "BSE@G₀W₀@r²SCAN singlet exciton with its quasiparticle energies and ground state (2 atoms, 12×12×12 k-mesh, 3 valence and 1 conduction band, 42 empty bands in the screening, 100 eV screening cutoff): 2.7 min on 16 vCPUs (Intel Xeon).", "Together these used 2.5 vCPU-hours."]}}